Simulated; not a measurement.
{"fragment": "SiBrCl3", "formula": "SiBrCl3", "face": "C49-TiSi₂(021)", "about": "Part of a network of reactions for the thermal atomic layer deposition of TiSi2 on itself. The slab was cut from the crystal at rev-vdW-DF2's lattice (a = 3.537, b = 13.585, c = 3.572 Å), and is 8.6 Å thick, with its lowest 56% of atoms held and Si outermost. In rev-vdW-DF2 it had the lowest surface energy, by only 0.1%, of 34 endings of 9 low-index faces that aren't polar, each in its smallest cell, at chemical potentials midway between those of the film's equilibria with its two neighbouring solids. In rev-vdW-DF2's tests of this slab with Cl, CO and an adatom, a finer k-mesh than the energies' moved an energy of adsorption by up to 0.010 eV (0.7%), a wider cell (where the site was the same) by 0.01 eV (0.8%), and more held layers by 0.04 eV (3.3%), where the percentages are of those energies' mean size. By rev-vdW-DF2's static energies this ending would take up more Si even at the film's Si-poor limit, so a lone fragment here binds to a face that would probably be partly covered. The solid TiSi2 of a cycle's reactions is the usual form, against which this one's static energy is -0.015 eV an atom in rev-vdW-DF2. The film is taken to be this form of the crystal, though it may grow in another, or be amorphous.", "method": "Plane-wave PAW DFT. rev-vdW-DF2 made the structures and vibrations, from starts that learned potentials proposed, and r²SCAN+rVV10, optB88-vdW and RPBE are single points on those structures. optB88-vdW is close kin to rev-vdW-DF2, so their agreement shows little, and RPBE has no dispersion, so it binds large fragments too weakly. A star marks what is adsorbed. Each fragment is alone in its cell on a clean face, where a film that grows is crowded and rough. Energies are electronic, with no zero-point energy unless they say so. The slab is Ti30Si60, with its lowest 50 atoms held, in a cell of 1.36 nm² by 27.5 Å, with a dipole correction. Its k-mesh is 2×2 shifted for structures and 3×3 for energies, which are extrapolated from a Gaussian smearing of 0.2 eV. Each energy had a search for lower electronic states. rev-vdW-DF2's also tested for a magnet, and the other methods have spin only where it found one. Free molecules and solids were relaxed in rev-vdW-DF2 too, in cells and meshes of their own, and each method has one cutoff for them and the slab. Atoms count as bonded within 1.22 times the sum of their covalent radii plus 0.1 Å, and hollows of different stacking aren't told apart. Wavenumbers are with the slab held still, so by the reduced mass the stretch of a bond to one of its atoms is too low, by up to about half where that atom is much the lighter.", "search": "The learned potential PET-MAD relaxed 112 starts, which were made by bringing the free molecule down onto the face, so a form that lies behind a barrier isn't among them. It then tried 96 changes to the lowest. Another learned potential relaxed 144 more starts. DFT relaxed 5 of the proposed structures.", "known_errors": ["Against 9 binding energies of H, O and small molecules on Ru, Rh and Ir, derived from measurements, the mean absolute error was 0.33 eV (29% of the mean size) in rev-vdW-DF2, 0.49 (43%) in r²SCAN+rVV10, 0.33 (29%) in optB88-vdW and 0.29 (25%) in RPBE. In rev-vdW-DF2, all of them were too strong. RPBE's error is mostly that of NH₃ and two alkanes, which it binds too weakly or not at all. In rev-vdW-DF2, 7 differences between them of over 0.2 eV (0.61 on average) were 25% off, and 100% had the right sign. So rev-vdW-DF2 missed our pass mark (0.2 eV and 25%, with differences under 50% off and 85% right in sign). Trends between faces are barely tested. No measured case had a halogen, a precursor or a large ligand, or was on Mo or a compound.", "A random 75 early fragments were searched again, about three times as hard and from another seed. In rev-vdW-DF2 that found a state over 0.1 eV lower (3% of a mean formation energy) in 6 of them, by at most 0.8 eV. The larger ones among them had had about 50 to 65 starts on PET-MAD, where later ones have 112."], "adsorption_energy_eV": {"reaction": "SiBrCl3(g) → SiBrCl3*", "rev-vdW-DF2": -0.38, "r²SCAN+rVV10": -0.39, "optB88-vdW": -0.49, "RPBE": 0.21, "range": "0.70 eV, 190% of their mean size (0.11 eV without RPBE)", "signs": "differ, but only by RPBE's"}, "formation_energy_eV": {"reaction": "3 HCl(g) + SiH4(g) + HBr(g) → SiBrCl3* + 4 H2(g)", "rev-vdW-DF2": -3.49, "r²SCAN+rVV10": -3.66, "optB88-vdW": -3.7, "RPBE": -2.51, "range": "1.19 eV, 36% of their mean size (0.21 eV without RPBE)", "signs": "agree"}, "desorption": {"about": "Whole, by detailed balance with an ideal gas, assuming that every collision sticks with no barrier, on 15 sites a nm². It may react sooner. The adsorbate's atoms vibrate harmonically on a rigid slab, with imaginary modes and those under 50 cm⁻¹ raised to that, which understates the entropy of what is loosely bound.", "°C": [200, 300, 400], "rev-vdW-DF2_zero_point_change_on_adsorbing_eV": 0.02, "free_energy_of_adsorption_at_10_Pa_eV": {"rev-vdW-DF2": [0.88, 1.13, 1.37], "r²SCAN+rVV10": [0.87, 1.12, 1.36], "optB88-vdW": [0.77, 1.01, 1.26]}, "log10_rate_constant_per_s": {"rev-vdW-DF2": [13.1, 13.6, 13.9], "r²SCAN+rVV10": [13.0, 13.5, 13.9], "optB88-vdW": [11.9, 12.6, 13.1], "range": [1.2, 1.0, 0.8]}, "unbound_at_this_structure_or_too_weakly_bound_for_a_rate_in": ["RPBE"]}, "in_rev-vdW-DF2": {"bonded": "no bond to the slab", "bonds_to_the_slab_Å": "none, and the nearest contact is 3.84 Å", "own_bonds_Å": {"Cl1–Si2": 2.04, "Si2–Cl3": 2.04, "Si2–Cl4": 2.04, "Si2–Br5": 2.21}, "bader_charge_e": -0.05, "bader_charges_e": {"Cl1": -0.73, "Si2": 2.77, "Cl3": -0.71, "Cl4": -0.73, "Br5": -0.64}, "work_function_eV": {"clean": 4.95, "with_it": 4.9}, "largest_move_of_a_slab_atom_Å": 0.02, "wavenumbers_cm-1": "5 8 10 25 26 30 120 122 176 188 192 343 515 572 586", "structure_Å": "Cl1 0.00 0.00 3.17; Si2 -0.50 -1.85 3.85; Cl3 -0.60 -1.82 5.89; Cl4 -2.33 -2.37 3.10; Br5 1.00 -3.33 3.20"}, "run_times": ["a search for a fragment's poses with the learned potential PET-MAD (95 atoms): 496 s on 16 vCPUs (AMD EPYC).", "relaxations with a learned potential, and not DFT (95 atoms): 15 s on one shared H100.", "rev-vdW-DF2 relaxation of a slab, 6 runs (90 to 95 atoms): 52 to 735 s each on 16 vCPUs (AMD EPYC, Intel Xeon).", "rev-vdW-DF2 single point on a slab, with a search for lower electronic states, 3 runs (90 to 95 atoms): 22 to 830 s each on 16 vCPUs (AMD EPYC).", "r²SCAN+rVV10 single point on a slab, with a search for lower electronic states, 2 runs (90 to 95 atoms): 124 to 225 s each on 16 vCPUs (AMD EPYC, Intel Xeon).", "optB88-vdW single point on a slab, with a search for lower electronic states, 2 runs (90 to 95 atoms): 58 to 68 s each on 16 vCPUs (AMD EPYC, Intel Xeon).", "RPBE single point on a slab, with a search for lower electronic states, 2 runs (90 to 95 atoms): 38 to 76 s each on 16 vCPUs (AMD EPYC, Intel Xeon).", "rev-vdW-DF2 force constants of an adsorbate by finite differences in the DFT code (95 atoms): 518 s on 16 vCPUs (Intel Xeon)."]}